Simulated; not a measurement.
{"formula": "Fe2IrGe", "space_group": "F-43m", "property": "magnetic moments under pressure", "method": {"name": "r²SCAN, from cells of slightly less and more volume with the shape and atoms relaxed, at 0 K", "program": "dft", "known_error": "In our tests of r²SCAN on three strongly magnetic metals, the net moment's fall with pressure was within 12% of the measured one in two of them, but three times too small in YFe₂, and in 29 crystals whose d ln m/d ln V was 1 or more, another meta-GGA found no magnetic order in half, and typically differed by a factor of two in the rest."}, "notes": ["The values leave out spin–orbit coupling.", "The remaining notes are on the crystal's structure and ground state.", "r²SCAN puts the magnetic metals Cr, Fe and Co too low in energy beside many of their compounds, so one that has been made can seem unstable, most of all where that element is among its competing phases.", "r²SCAN can give a metal moments that are too large, or that the real one lacks, and can choose the wrong order."], "structure": {"cell": {"a": 5.914}, "sites": [["Fe", "4a", 0, 0, 0], ["Fe", "4c", 0.25, 0.25, 0.25], ["Ir", "4b", 0.5, 0.5, 0.5], ["Ge", "4d", 0.75, 0.75, 0.75]], "relaxed_in": "r²SCAN", "starting_structure": "a calculated one from the Open Quantum Materials Database"}, "values": {"log_moment_slope_with_log_volume": 0.82, "hydrostatic_bulk_modulus_GPa": 205}, "ground_state": {"method": "r²SCAN", "program": "dft", "energy_above_hull_meV_per_atom": 63, "magnetic_order": "ferromagnetic"}, "notes_on_the_results": {"notes": ["With 2% less and more volume (steps of 0.02 in ln V), and the shape and atoms relaxed, in the same magnetic order, the pressure changes by +4.28 and −3.94 GPa, which is a bulk modulus of 205 GPa.", "The integral of the spin density's size, which is 1.54 μB per atom, changes by −1.76% when squeezed and by +1.54% when stretched, so d ln m/d ln V is 0.82. The net moment changes by −0.094 and +0.079 μB per formula unit."]}, "run_times": {"this_property": ["r²SCAN relaxation in a fixed cell, 3 runs (4 atoms, 16×16×16 k-mesh, spin-polarised, 1 step): 12 to 23 s each on 16 vCPUs (Intel Xeon), summing to 51 s."]}}